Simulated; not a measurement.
{"formula": "YNiAl", "space_group": "Pbcm", "property": "optical response and colour of a metal", "method": {"name": "r²SCAN", "program": "dft", "known_error": "In our tests on 21 metals, its reflectance near 633 nm missed the measured one by 4 percentage points in the median, but by 19 to 28 in copper, TiN and AuAl₂, and in an earlier test by 38 in VN."}, "notes": ["The spectrum is that of independent particles, without local fields or spin–orbit coupling. The free electrons' damping isn't calculated, but taken as 0.1 eV. The transitions between bands are smeared by 0.1 eV, and their lifetimes, which would smooth peaks and dips, are left out.", "A reflectance is a flat surface's at normal incidence, and the colour is that of its mirror reflection in daylight. They and ε are means over polarisations. The film is free-standing and has that mean ε, and the sunlight is AM1.5G. The sphere is far smaller than the wavelength, and a value for a range is a mean over photon energy.", "The lowest plasmon is taken as the first energy at which ε₁ rises through zero with an ε₂ under 2, or under 5 if that zero is sharp. The strongest peak of energy loss can lie far higher. Over 8 eV ε₁ often grazes zero, so the plasmon can be many eV wide, and another zero could have counted. Its energy hasn't been tested against measurement."], "caution": "The crystal's structure or ground state is in some doubt; see the notes after the results.", "structure": {"cell": {"a": 5.43, "b": 7.594, "c": 5.302}, "sites": [["Y", "4d", 0.1477, 0.0987, 0.25], ["Ni", "4d", 0.3617, 0.4672, 0.25], ["Al", "4c", 0.6226, 0.25, 0]], "relaxed_in": "r²SCAN", "starting_structure": "a calculated one from the Alexandria database"}, "values": {"unscreened_plasma_energy_of_free_electrons_eV": 3.19, "least_unscreened_plasma_energy_over_polarisations_eV": 2.91, "polarisation_of_plasmon_and_onset": "along b", "lowest_plasmon_eV": 14.17, "interband_onset_eV": null, "reflectance_percent": {"450 nm": 45, "550 nm": 52, "633 nm": 55, "650 nm": 55}, "permittivity_at_633_nm": {"ε1": -3.2, "ε2": 17}, "interband_ε2": {"0.5 eV": 81, "0.75 eV": 51, "1 eV": 34, "1.25 eV": 28, "1.5 eV": 21, "2 eV": 17, "3 eV": 11, "5 eV": 7.0}, "plasmonic_quality_−ε1/ε2_at_633_nm": 0.19, "colour_CIELAB": {"L*": 78, "a*": 1, "b*": 7, "C*": 7}, "sunlight_absorbed_by_an_opaque_piece_percent": 42, "daylight_through_a_10_nm_film_percent": 31, "width_of_hyperbolic_range_eV": 0.0, "absorption_of_a_small_sphere_in_water_um2_per_um3": {"400 to 700 nm": 19, "700 to 1350 nm": 6.0}, "mean_interband_ε2_from_800_to_2500_nm": 40}, "ground_state": {"method": "r²SCAN", "program": "dft", "energy_above_hull_meV_per_atom": 17, "magnetic_order": "none"}, "notes_on_the_results": {"notes": ["The free electrons' plasma energy is 3.19 eV (2.9 along a, 3.4 along b and 3.3 along c). The plasmon is given for light polarised along b, where the crystal conducts best. That polarisation's ε₁ first rises through zero at 3.94 eV, but with an ε₂ of 7.0 that is too damped to count as a plasmon. The lowest zero that is sharp, or has little loss, is the plasmon at 14.17 eV.", "For light polarised along b, the ε₂ of the transitions between bands is already over 1 at 0.3 eV, the lowest energy that is looked at, so no onset is given. A clear window, in which it stays under 1 just above the plasmon, is looked for only where the plasmon lies under 5 eV.", "At 633 nm, by axis, ε is 1.7 + 15i along a, −2.9 + 16i along b and −8.4 + 20i along c. Depending on the polarisation, it reflects 48% along a, 54% along b and 63% along c, a contrast of 15 points.", "The absorption of a small sphere of it in water has no strong, clear peak between 0.5 and 5 eV, but rises to 74 μm² per μm³ by 5 eV. The sphere's plasmon needs ε₁ near −3.5 and a small ε₂.", "From 2.43 eV to 3.42 eV, ε₁ is negative for one polarisation and positive for another, and that is the widest of several such stretches. But to count as hyperbolic it has to be larger in size than ε₂ in both, and no such range is 0.05 eV wide. Within that stretch it comes nearest at 2.68 eV, where ε is 2.1 + 12i along a, −1.9 + 9.8i along b and −2.2 + 13i along c.", "The remaining notes are on the crystal's structure and ground state.", "The crystal lies 17 meV per atom above another structure of this formula, one built by analogy with a form of YNiGa, in space group Pnma.", "Another structure of this formula, one from the Materials Project in space group P-62m, lies 8 meV per atom below the crystal."]}, "run_times": {"this_property": ["r²SCAN single point with independent-particle optics (12 atoms, 280 k-points, 140-point k-mesh for the optics, 170 bands, k·p interpolation between the k-points): 3.4 min on 4 vCPUs (Intel Xeon)."]}}